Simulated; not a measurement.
{"formula": "C6H13NO2", "space_group": "P1", "property": "Bader charges", "method": {"name": "r²SCAN+rVV10, with Bader's analysis of the density", "program": "our DFT code", "known_error": "In our tests on over 100 crystals, our DFT code's and VASP's mean charges of an element differed by 0.01 e in the median, and by about 0.3 e at most, in perchlorates, where our DFT code's match a calculation with all the electrons."}, "notes": ["Sites are numbered by element in the order of the structure's list, and are given only where an element's atoms differ by 0.05 e or more.", "A Bader charge is not an oxidation state: in a salt it's usually smaller, and in an alloy it also counts how the atoms share the space.", "Our own script averages the atoms' charges, and gives any maximum of the density on a bond between two like atoms of a non-metal or metalloid to those atoms.", "The remaining notes are on the crystal's structure and ground state.", "In a crystal of molecules, the gap in r²SCAN+rVV10 was typically 35 to 45% narrower than by G₀W₀ in our tests."], "values": {"mean_charges_e": {"C": 0.35, "H": 0.13, "O": -1.28, "N": -1.18}, "charges_of_unlike_sites_e": {"C1": 1.74, "C2": 0.3, "C3": -0.03, "C4": 0.06, "C5": -0.03, "C6": 0.01, "C7": -0.02, "C8": 0.3, "C9": 1.74, "C10": 0.07, "C11": 0.03, "C12": -0.01, "H1": 0.03, "H2": -0.01, "H3": 0.01, "H4": 0.49, "H5": 0.53, "H6": 0.0, "H7": 0.51, "H8": 0.01, "H9": 0.51, "H10": 0.02, "H11": 0.04, "H12": 0.0, "H13": -0.01, "H14": 0.02, "H15": 0.53, "H16": 0.49, "H17": 0.02, "H18": 0.0, "H19": 0.0, "H20": 0.01, "H21": 0.06, "H22": 0.01, "H23": 0.06, "H24": 0.0, "H25": 0.0, "H26": 0.0}, "mean_basin_volumes_Å3": {"C": 7.6, "H": 5.8, "O": 15.7, "N": 12.0}}, "structure": {"cell": {"a": 5.088, "b": 5.377, "c": 13.363, "alpha": 92.7, "beta": 98.01, "gamma": 111.28}, "sites": [["C", "1a", 0, 0, 0], ["C", "1a", 0.0039, 0.7222, 0.0183], ["C", "1a", 0.0583, 0.3545, 0.5651], ["C", "1a", 0.0744, 0.692, 0.1319], ["C", "1a", 0.3098, 0.9446, 0.1886], ["C", "1a", 0.6303, 0.0893, 0.6423], ["C", "1a", 0.6471, 0.978, 0.4605], ["C", "1a", 0.757, 0.0977, 0.7536], ["C", "1a", 0.7732, 0.8263, 0.7763], ["C", "1a", 0.8255, 0.079, 0.5662], ["C", "1a", 0.8058, 0.612, 0.1809], ["C", "1a", 0.8514, 0.5243, 0.2865], ["H", "1a", 0.1838, 0.4383, 0.6405], ["H", "1a", 0.2044, 0.3434, 0.5138], ["H", "1a", 0.1495, 0.5245, 0.1341], ["H", "1a", 0.169, 0.6927, 0.8864], ["H", "1a", 0.2103, 0.4748, 0.9683], ["H", "1a", 0.2264, 0.1043, 0.1975], ["H", "1a", 0.3565, 0.0269, 0.795], ["H", "1a", 0.3888, 0.9072, 0.2642], ["H", "1a", 0.4229, 0.807, 0.9891], ["H", "1a", 0.4278, 0.9156, 0.6254], ["H", "1a", 0.491, 1.0195, 0.1485], ["H", "1a", 0.4919, 0.7732, 0.4579], ["H", "1a", 0.5285, 0.1064, 0.4385], ["H", "1a", 0.5781, 0.2688, 0.6342], ["H", "1a", 0.5721, 0.3567, 0.8109], ["H", "1a", 0.6267, 0.1417, 0.8931], ["H", "1a", 0.6341, 0.4488, 0.1316], ["H", "1a", 0.654, 0.4623, 0.3184], ["H", "1a", 0.7823, 0.9807, 0.4035], ["H", "1a", 0.7374, 0.7823, 0.1849], ["H", "1a", 0.7943, 0.5702, 0.9869], ["H", "1a", 0.9273, 0.9374, 0.5887], ["H", "1a", 0.9692, 0.2564, 0.7729], ["H", "1a", 0.92, 0.3536, 0.2838], ["H", "1a", 0.9615, 0.4959, 0.538], ["H", "1a", 1.0136, 0.6851, 0.3396], ["O", "1a", 0.2163, 0.1656, 0.9721], ["O", "1a", 0.5557, 0.6583, 0.803], ["O", "1a", 0.7814, 0.0449, 0.0151], ["O", "1a", 0.9972, 0.7874, 0.7649], ["N", "1a", 0.2154, 0.6714, 0.9624], ["N", "1a", 0.5672, 0.1599, 0.8175]], "relaxed_in": "r²SCAN+rVV10", "starting_structure": "a measured one from the Crystallography Open Database"}, "ground_state": {"method": "r²SCAN+rVV10", "program": "our DFT code", "energy_above_hull_meV_per_atom": 63, "magnetic_order": "none"}, "notes_on_the_results": {"notes": ["The basins leave out 2% of the cell, where the density is under 0.001 electrons per bohr³.", "The remaining notes are on the crystal's structure and ground state.", "Its volume ends 6% smaller than in the measured structure from which it began. The calculation leaves out thermal and zero-point expansion."]}, "run_times": {"this_property": ["Our DFT code, r²SCAN+rVV10 single point with Bader charges (44 atoms, 140 k-points): 31 s on 16 vCPUs (AMD EPYC)."]}}